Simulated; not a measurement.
{"formula": "FrK2Ga9", "space_group": "I-4m2", "property": "electric field gradients and quadrupole couplings", "method": {"name": "r²SCAN", "program": "dft", "known_error": "In our tests on 74 crystals, 83 quadrupole couplings of various elements lay typically 10% from the measured ones, and within 25% four times in five, though small ones can be far off."}, "notes": ["The gradients are for atoms at rest. Vzz is the tensor's principal value of largest size. A coupling is the size of eQVzz/h, for the isotope's tabulated quadrupole moment Q (Stone, IAEA, INDC(NDS)-0833, 2021). A site's number counts its element's sites in the structure's order.", "We haven't compared a gradient at Fr with measurement, so the known error doesn't cover it.", "The values leave out spin–orbit coupling.", "The remaining notes are on the crystal's structure and ground state.", "Nearly all the compounds of Fr from which the hull is built are copies of like elements' compounds, so a missing competing phase is likelier than usual."], "caution": "Some of these results are doubtful; see the notes after them.", "values": {"sites": {"Fr": {"Vzz_1e21_V_per_m2": -15.7, "asymmetry": 0.0}, "K": {"Vzz_1e21_V_per_m2": -1.62, "asymmetry": 0.41, "isotope": "39K", "quadrupole_coupling_size_MHz": 2.37, "highest_NQR_line_MHz": 1.22}, "Ga1": {"Vzz_1e21_V_per_m2": -1.17, "asymmetry": 0.0, "Vzz_axis": "along c", "isotope": "69Ga", "quadrupole_coupling_size_MHz": 4.85, "highest_NQR_line_MHz": 2.42}, "Ga2": {"Vzz_1e21_V_per_m2": 4.7, "asymmetry": 0.92, "Vzz_axis": "at right angles to c", "isotope": "69Ga", "quadrupole_coupling_size_MHz": 19.4, "highest_NQR_line_MHz": 11.0}, "Ga3": {"Vzz_1e21_V_per_m2": 9.89, "asymmetry": 0.5, "Vzz_axis": "at right angles to c", "isotope": "69Ga", "quadrupole_coupling_size_MHz": 40.9, "highest_NQR_line_MHz": 21.3}}}, "structure": {"cell": {"a": 6.253, "c": 15.25}, "sites": [["Fr", "2a", 0, 0, 0], ["K", "4f", 0, 0.5, 0.1284], ["Ga", "2b", 0, 0, 0.5], ["Ga", "8i", 0.2064, 0, 0.2248], ["Ga", "8i", 0.3046, 0, 0.3897]], "relaxed_in": "r²SCAN", "starting_structure": "a guess, made by putting other elements into another crystal's structure, with its cell estimated from like compounds, by learned potentials and a fit to DFT's volumes"}, "ground_state": {"method": "r²SCAN", "program": "dft", "energy_above_hull_meV_per_atom": 13, "magnetic_order": "none"}, "notes_on_the_results": {"notes": ["By Löwdin's projections, Ga1's p orbital along the axis of Vzz holds 0.80 electrons, and the two across it 0.82 each on average; Ga2's p orbital along the axis of Vzz holds 0.67 electrons, and the two across it 0.73 each on average; Ga3's p orbital along the axis of Vzz holds 0.63 electrons, and the two across it 0.78 each on average. These counts move charge from anions to cations, so they compare only between sites with like neighbours, and to about 0.03 electron. In our tests an imbalance of under 0.2 electron followed the gradient poorly.", "Where the asymmetry is near 1, Vzz's sign and axis say little.", "The remaining notes are on the crystal's structure and ground state.", "In r²SCAN, a gap as narrow as this crystal's is often half the real one, or less."]}, "run_times": {"this_property": ["r²SCAN single point with electric field gradients (12 atoms, 147 k-points): 37 s on 4 vCPUs (Intel Xeon).", "r²SCAN single point (12 atoms, 147 k-points): 49 s on 4 vCPUs (Intel Xeon).", "Together these used 5.7 vCPU-minutes."]}}